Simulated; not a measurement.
{"formula": "K2PuS3", "space_group": "C2/m", "property": "Bader charges", "method": {"name": "r²SCAN+rVV10, with Bader's analysis of the density", "program": "our DFT code", "known_error": "In our tests on over 100 crystals, our DFT code's and VASP's mean charges of an element differed by 0.01 e in the median, and by about 0.3 e at most, in perchlorates, where our DFT code's match a calculation with all the electrons."}, "notes": ["A Bader charge is not an oxidation state: in a salt it's usually smaller, and in an alloy it also counts how the atoms share the space.", "Our own script averages the atoms' charges, and gives any maximum of the density on a bond between two like atoms of a non-metal or metalloid to those atoms.", "The values leave out spin–orbit coupling.", "The remaining notes are on the crystal's structure and ground state.", "A partly filled 5f shell has several states in r²SCAN, and a calculation can end in one that is up to 0.1 eV per atom above the lowest, with another gap and another ranking of the magnetic orders.", "r²SCAN puts the filled 5f levels of plutonium too high and the empty ones too low, so the real gap may be much wider than r²SCAN's.", "With spin–orbit coupling a gap in r²SCAN+rVV10 is usually too narrow, so it needn't be nearer the real one than the gap without.", "r²SCAN+rVV10 can choose the wrong magnetic order, or give one to a crystal that really has none."], "caution": "The crystal's structure or ground state is in some doubt; see the notes after the results.", "structure": {"cell": {"a": 7.192, "b": 12.566, "c": 7.614, "beta": 108.89}, "sites": [["K", "2a", 0, 0, 0], ["K", "2d", 0, 0.5, 0.5], ["K", "4g", 0, 0.3465, 0], ["Pu", "4h", 0, 0.1677, 0.5], ["S", "4i", 0.196, 0, 0.7036], ["S", "8j", 0.2429, 0.1876, 0.2917]], "relaxed_in": "r²SCAN+rVV10", "starting_structure": "a calculated one from the Alexandria database"}, "values": {"mean_charges_e": {"K": 0.8, "Pu": 1.98, "S": -1.2}, "mean_basin_volumes_Å3": {"K": 21.0, "Pu": 19.3, "S": 33.8}}, "ground_state": {"method": "r²SCAN+rVV10", "program": "our DFT code", "energy_above_hull_meV_per_atom": 0, "magnetic_order": "ferromagnetic", "kind_of_order_is_decided_in_this_method": false}, "notes_on_the_results": {"notes": ["The remaining notes are on the crystal's structure and ground state.", "The ground state's moments on plutonium are the spins alone, without the orbital moments that spin–orbit coupling brings. The real moments on plutonium, and their order, may be quite different, or they may vanish.", "The magnetic order is undecided, since the lowest states are too close to rank with confidence."]}, "run_times": {"this_property": ["Our DFT code, r²SCAN+rVV10 single point with Bader charges (12 atoms, 160 k-points, spin-polarised): 43 s on 16 vCPUs (AMD EPYC)."]}}